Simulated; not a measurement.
{"formula": "CdAl2Te4", "space_group": "I-4", "property": "second-order optical susceptibility", "method": {"name": "r²SCAN perturbation theory to third order, for the electrons at low frequency with the ions held, on the structure from r²SCAN+rVV10", "program": "The DFT code, with our own scripts for the figures over directions", "known_error": "In our tests on 17 crystals with gaps over 1.5 eV in r²SCAN, a main entry was typically 15% from the one measured with infrared light and at worst 3 times it, in NaNO₂, and small entries were far rougher."}, "notes": ["The response has local fields but no excitons, and keeps r²SCAN's own gap, which is about 2.2 eV on its k-mesh, though a mesh can miss the band edges.", "d is half of χ⁽²⁾, in Voigt's notation with x, y and z along a, b and c. Symmetry, and Kleinman's at low frequency, gives the entries that aren't listed, and all change sign in the inverted crystal.", "A powder's d is Kurtz and Perry's root mean square over orientations, which ignores phase matching. The largest d is a size, without its sign.", "The values leave out spin–orbit coupling.", "The remaining notes are on the crystal's structure and ground state.", "The gap in r²SCAN+rVV10 is typically 20 to 30% too narrow, by our tests.", "With spin–orbit coupling a gap in r²SCAN+rVV10 is usually too narrow, so it needn't be nearer the real one than the gap without."], "structure": {"cell": {"a": 6.193, "c": 11.782}, "sites": [["Cd", "2a", 0, 0, 0], ["Al", "2b", 0, 0, 0.5], ["Al", "2c", 0, 0.5, 0.25], ["Te", "8g", 0.2261, 0.2455, 0.6378]], "relaxed_in": "r²SCAN+rVV10", "starting_structure": "a calculated one from the Materials Project"}, "values": {"powder_d_pm_per_V": 35.7, "largest_d_with_pump_and_harmonic_polarised_alike_pm_per_V": 48.8, "light_polarised_for_that_d": "at θ = 55° from z and φ = −39° from x", "d_pm_per_V": {"d14": 41.3, "d31": -9.28}, "refractive_indices_for_light_polarised": {"across c": 2.681, "along c": 2.671}, "miller_ratio_pm_per_V": 0.152}, "ground_state": {"method": "r²SCAN+rVV10", "program": "dft", "energy_above_hull_meV_per_atom": 0, "magnetic_order": "none"}, "notes_on_the_results": {"notes": ["Miller's ratio is the powder's d over the cube of the mean linear susceptibility. The run bounds its own numerical error at 0.01 pm/V in an entry of d."]}, "run_times": {"this_property": ["r²SCAN DFPT Raman tensors and χ⁽²⁾ with their ground state (7 atoms, 4×4×4 k-mesh, 6×6×6 k-mesh for the density and further k-points of its own for the field's response): 12 s on one H100 GPU."]}}